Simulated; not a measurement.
{"material": "Pd(111) on Si-ended Ti₃SiC₂(0001) (312 MAX structure)", "family": "metal films on ceramics with which they would react", "design": {"metal": "Pd(111)", "substrate": "Ti3SiC2(0001):Si"}, "interface": "Pd(111) on Si-ended Ti₃SiC₂(0001) (312 MAX structure)", "metal_structure": "fcc", "model": "A clean film on a clean face, at 0 K. It is strained to a common cell with at least six of its atoms to a layer, and never to a smaller one or a multiple of that, even where the two lattices match, so it usually meets the face at many different sites. The work of adhesion is the work to part them, or twice the metal's surface energy if that is less. The contact angle follows from it by the Young–Dupré equation.", "method": "r²SCAN+rVV10 with PAW at 450 eV, in the DFT code. The learned potential PET-MAD searched for the face's reconstruction and the film's placing, and DFT relaxed the lowest that it found, with the ceramic's lower half held and the film's outer layers rigid. There is no dipole correction. Each material's crystal and surface energy, and an insulator's band edges, were calculated once beforehand, and aren't among this design's timed runs.", "check_against_measurements": {"summary": "This method failed its check. On 45 pairs that would react, changes in the work of adhesion were 1.3 J/m² from those of liquid drops, mostly read at second hand, where 0.45 was allowed and predicting none gives 0.94. Under half of the large changes had the right sign. The drops' works were divided by 0.78, for temperature. A real drop lies on the products of its reaction, while this film lies on the unreacted crystal. The angle was not scored, and the height and any barrier are unchecked.", "properties": {}}, "warnings": ["This face's ending names its highest atoms, or an ionic crystal's highest cation, which needn't make up its whole outer plane."], "work_of_adhesion_J_per_m2": 3.78, "work_to_part_J_per_m2": 4.85, "work_to_part_before_sides_relax_J_per_m2": 5.48, "work_to_part_by_PET_MAD_J_per_m2": 4.78, "given_back_as_sides_relax_J_per_m2": {"film": 0.04, "ceramic": 0.58}, "contact_angle_degrees": 0, "metal_surface_energy_J_per_m2": 1.89, "ceramic_surface_energy_mean_of_both_faces_J_per_m2": 3.21, "first_layer_above_highest_ceramic_atom_angstrom": 1.79, "first_layer_to_nearest_ceramic_atom": {"Pd–Ti": {"least_angstrom": 3.94, "mean_angstrom": 4.1, "film_atoms": 9, "film_atoms_near_the_least": 9, "near_means_within_angstrom": 0.35}, "Pd–C": {"least_angstrom": 5.13, "mean_angstrom": 5.19, "film_atoms": 9, "film_atoms_near_the_least": 9, "near_means_within_angstrom": 0.35}, "Pd–Si": {"least_angstrom": 2.33, "mean_angstrom": 2.37, "film_atoms": 9, "film_atoms_near_the_least": 9, "near_means_within_angstrom": 0.35}}, "in_the_top_angstrom_of_a_cell_of_the_bare_face": "1 Si", "area_angstrom2": 56.8, "film_principal_strains": [-0.0188, -0.0188], "angle_as_laid_between_film_shortest_in_plane_bond_and_face_shortest_repeat_degrees": 19.1, "k_mesh": [4, 4, 1], "crystals": ["Ti₃SiC₂ is indexed in P63/mmc, with a = 3.062 Å, c = 17.650 Å, as DFT relaxed it. It started from the Crystallography Open Database's entry 9009647, which PET-MAD relaxed first."], "structure_relaxed_by_PET_MAD": {"cell_angstrom": [[1.531, -7.954, 0.0], [7.654, -2.651, 0.0], [0.0, 0.0, 35.494]], "elements": ["Ti", "Ti", "Ti", "Ti", "Ti", "Ti", "Ti", "C", "C", "C", "C", "C", "C", "C", "Ti", "Ti", "Ti", "Ti", "Ti", "Ti", "Ti", "C", "C", "C", "C", "C", "C", "C", "Ti", "Ti", "Ti", "Ti", "Ti", "Ti", "Ti", "Si", "Si", "Si", "Si", "Si", "Si", "Si", "Ti", "Ti", "Ti", "Ti", "Ti", "Ti", "Ti", "C", "C", "C", "C", "C", "C", "C", "Ti", "Ti", "Ti", "Ti", "Ti", "Ti", "Ti", "C", "C", "C", "C", "C", "C", "C", "Ti", "Ti", "Ti", "Ti", "Ti", "Ti", "Ti", "Si", "Si", "Si", "Si", "Si", "Si", "Si", "Pd", "Pd", "Pd", "Pd", "Pd", "Pd", "Pd", "Pd", "Pd", "Pd", "Pd", "Pd", "Pd", "Pd", "Pd", "Pd", "Pd", "Pd", "Pd", "Pd", "Pd", "Pd", "Pd", "Pd", "Pd", "Pd", "Pd", "Pd", "Pd", "Pd", "Pd", "Pd", "Pd", "Pd", "Pd", "Pd"], "positions_angstrom": [[4.593, -6.186, 5.5], [1.532, -6.186, 5.5], [3.063, -3.534, 5.5], [7.655, -6.186, 5.5], [1.532, -0.883, 5.5], [6.124, -3.534, 5.5], [6.124, -8.837, 5.5], [6.124, -7.069, 6.531], [3.062, -7.069, 6.531], [4.593, -4.418, 6.531], [1.532, -4.418, 6.531], [3.062, -1.767, 6.531], [7.655, -4.418, 6.531], [7.655, -9.721, 6.531], [7.655, -7.953, 7.865], [4.593, -7.953, 7.865], [6.124, -5.302, 7.865], [3.062, -5.302, 7.865], [4.593, -2.651, 7.865], [1.532, -2.651, 7.865], [1.532, -7.953, 7.865], [4.593, -6.186, 9.128], [1.531, -6.186, 9.128], [3.062, -3.534, 9.128], [7.654, -6.186, 9.128], [1.531, -0.883, 9.128], [6.124, -3.534, 9.128], [6.124, -8.837, 9.128], [6.123, -7.07, 10.231], [3.062, -7.07, 10.231], [4.592, -4.418, 10.231], [1.531, -4.418, 10.231], [3.062, -1.767, 10.231], [7.654, -4.418, 10.231], [7.654, -9.721, 10.231], [7.654, -7.954, 12.272], [4.592, -7.954, 12.272], [6.123, -5.303, 12.272], [3.062, -5.303, 12.272], [4.592, -2.651, 12.272], [1.531, -2.651, 12.272], [0.0, 0.0, 12.272], [6.126, -7.068, 14.304], [3.066, -7.067, 14.305], [4.596, -4.416, 14.306], [1.536, -4.416, 14.306], [3.068, -1.766, 14.304], [7.658, -4.416, 14.305], [7.658, -9.717, 14.305], [4.592, -6.184, 15.414], [1.539, -6.183, 15.414], [3.068, -3.54, 15.414], [7.657, -6.185, 15.41], [1.536, -0.885, 15.41], [6.13, -3.533, 15.41], [6.128, -8.837, 15.412], [7.668, -7.946, 16.713], [4.588, -7.945, 16.712], [6.116, -5.297, 16.71], [3.066, -5.3, 16.729], [4.597, -2.659, 16.713], [1.539, -2.66, 16.709], [1.544, -7.942, 16.709], [6.105, -7.06, 17.967], [3.065, -7.063, 18.036], [4.595, -4.422, 18.036], [1.543, -4.418, 18.036], [3.072, -1.792, 17.966], [7.66, -4.418, 17.98], [7.679, -9.703, 17.967], [4.606, -6.177, 19.148], [1.537, -6.191, 19.148], [3.058, -3.528, 19.147], [7.602, -6.169, 19.08], [1.555, -0.934, 19.077], [6.17, -3.488, 19.081], [6.128, -8.835, 19.057], [6.81, -7.483, 21.206], [4.614, -8.915, 21.205], [5.835, -4.94, 21.205], [3.071, -5.3, 21.294], [5.426, -2.147, 21.205], [1.38, -3.104, 21.207], [9.664, -10.52, 21.207], [8.147, -11.22, 22.959], [5.58, -10.304, 23.094], [10.714, -12.043, 22.962], [7.681, -8.579, 23.094], [5.135, -7.625, 23.098], [10.213, -9.413, 23.173], [8.72, -13.855, 22.966], [6.121, -12.97, 23.17], [11.25, -14.736, 23.177], [9.197, -12.366, 25.356], [6.65, -11.476, 25.43], [11.738, -13.238, 25.44], [8.68, -9.73, 25.44], [6.135, -8.832, 25.455], [11.241, -10.608, 25.433], [9.698, -15.017, 25.434], [7.172, -14.132, 25.44], [12.258, -15.903, 25.485], [10.218, -13.539, 27.747], [7.667, -12.655, 27.747], [5.116, -11.771, 27.747], [9.708, -10.888, 27.747], [7.157, -10.004, 27.747], [4.606, -9.12, 27.747], [9.198, -8.236, 27.747], [6.647, -7.352, 27.747], [4.096, -6.469, 27.747], [8.178, -11.182, 29.994], [5.626, -10.298, 29.994], [10.729, -12.066, 29.994], [7.667, -8.531, 29.994], [5.116, -7.647, 29.994], [10.218, -9.415, 29.994], [8.688, -13.834, 29.994], [6.136, -12.95, 29.994], [11.239, -14.717, 29.994]]}, "structure_relaxed_by_DFT": {"cell_angstrom": [[1.531, -7.954, 0.0], [7.654, -2.651, 0.0], [0.0, 0.0, 35.494]], "elements": ["Ti", "Ti", "Ti", "Ti", "Ti", "Ti", "Ti", "C", "C", "C", "C", "C", "C", "C", "Ti", "Ti", "Ti", "Ti", "Ti", "Ti", "Ti", "C", "C", "C", "C", "C", "C", "C", "Ti", "Ti", "Ti", "Ti", "Ti", "Ti", "Ti", "Si", "Si", "Si", "Si", "Si", "Si", "Si", "Ti", "Ti", "Ti", "Ti", "Ti", "Ti", "Ti", "C", "C", "C", "C", "C", "C", "C", "Ti", "Ti", "Ti", "Ti", "Ti", "Ti", "Ti", "C", "C", "C", "C", "C", "C", "C", "Ti", "Ti", "Ti", "Ti", "Ti", "Ti", "Ti", "Si", "Si", "Si", "Si", "Si", "Si", "Si", "Pd", "Pd", "Pd", "Pd", "Pd", "Pd", "Pd", "Pd", "Pd", "Pd", "Pd", "Pd", "Pd", "Pd", "Pd", "Pd", "Pd", "Pd", "Pd", "Pd", "Pd", "Pd", "Pd", "Pd", "Pd", "Pd", "Pd", "Pd", "Pd", "Pd", "Pd", "Pd", "Pd", "Pd", "Pd", "Pd"], "positions_angstrom": [[4.593, -6.186, 5.5], [1.532, -6.186, 5.5], [3.063, -3.534, 5.5], [7.655, -6.186, 5.5], [1.532, -0.883, 5.5], [6.124, -3.534, 5.5], [6.124, -8.837, 5.5], [6.124, -7.069, 6.531], [3.062, -7.069, 6.531], [4.593, -4.418, 6.531], [1.532, -4.418, 6.531], [3.062, -1.767, 6.531], [7.655, -4.418, 6.531], [7.655, -9.721, 6.531], [7.655, -7.953, 7.865], [4.593, -7.953, 7.865], [6.124, -5.302, 7.865], [3.062, -5.302, 7.865], [4.593, -2.651, 7.865], [1.532, -2.651, 7.865], [1.532, -7.953, 7.865], [4.593, -6.186, 9.128], [1.531, -6.186, 9.128], [3.062, -3.534, 9.128], [7.654, -6.186, 9.128], [1.531, -0.883, 9.128], [6.124, -3.534, 9.128], [6.124, -8.837, 9.128], [6.123, -7.07, 10.231], [3.062, -7.07, 10.231], [4.592, -4.418, 10.231], [1.531, -4.418, 10.231], [3.062, -1.767, 10.231], [7.654, -4.418, 10.231], [7.654, -9.721, 10.231], [7.654, -7.954, 12.272], [4.592, -7.954, 12.272], [6.123, -5.303, 12.272], [3.062, -5.303, 12.272], [4.592, -2.651, 12.272], [1.531, -2.651, 12.272], [0.0, 0.0, 12.272], [6.122, -7.069, 14.301], [3.064, -7.067, 14.304], [4.59, -4.418, 14.304], [1.533, -4.421, 14.305], [3.063, -1.769, 14.301], [7.655, -4.418, 14.298], [7.656, -9.719, 14.301], [4.588, -6.185, 15.415], [1.534, -6.181, 15.415], [3.064, -3.539, 15.415], [7.654, -6.185, 15.406], [1.531, -0.884, 15.406], [6.125, -3.534, 15.406], [6.123, -8.837, 15.407], [7.656, -7.949, 16.687], [4.588, -7.954, 16.688], [6.116, -5.301, 16.682], [3.062, -5.302, 16.714], [4.595, -2.654, 16.686], [1.534, -2.659, 16.683], [1.539, -7.946, 16.683], [6.103, -7.062, 17.94], [3.058, -7.066, 18.005], [4.592, -4.424, 18.003], [1.536, -4.416, 18.004], [3.068, -1.787, 17.941], [7.656, -4.418, 17.955], [7.67, -9.705, 17.938], [4.606, -6.184, 19.113], [1.526, -6.198, 19.112], [3.055, -3.524, 19.111], [7.608, -6.173, 19.045], [1.546, -0.93, 19.048], [6.155, -3.499, 19.04], [6.124, -8.836, 19.033], [6.802, -7.46, 21.159], [4.603, -8.941, 21.162], [5.872, -4.906, 21.158], [3.064, -5.29, 21.236], [5.456, -2.158, 21.157], [1.332, -3.06, 21.157], [9.646, -10.571, 21.162], [8.15, -11.209, 22.967], [5.579, -10.298, 23.033], [10.71, -12.039, 22.956], [7.68, -8.571, 23.032], [5.131, -7.615, 23.03], [10.204, -9.396, 23.098], [8.711, -13.842, 22.953], [6.115, -12.969, 23.098], [11.252, -14.722, 23.102], [9.197, -12.366, 25.347], [6.652, -11.477, 25.376], [11.745, -13.237, 25.385], [8.678, -9.723, 25.387], [6.134, -8.83, 25.398], [11.239, -10.607, 25.372], [9.697, -15.014, 25.375], [7.167, -14.136, 25.383], [12.258, -15.901, 25.419], [10.22, -13.546, 27.684], [7.668, -12.662, 27.684], [5.117, -11.778, 27.684], [9.709, -10.894, 27.684], [7.158, -10.01, 27.684], [4.607, -9.127, 27.684], [9.199, -8.243, 27.684], [6.648, -7.359, 27.684], [4.097, -6.475, 27.684], [8.179, -11.189, 29.93], [5.627, -10.305, 29.93], [10.73, -12.073, 29.93], [7.668, -8.538, 29.93], [5.117, -7.654, 29.93], [10.22, -9.421, 29.93], [8.689, -13.84, 29.93], [6.138, -12.956, 29.93], [11.24, -14.724, 29.93]]}, "work_of_adhesion_is_capped": "The calculated work to part is larger than the metal's own work of cohesion, so the work of adhesion is the latter. The work to part is the interface's, and a margin of under about 0.1 J/m² doesn't settle which would break first.", "notes_on_the_results": {"warnings": ["By PET-MAD's energies of known phases, these two would react, by 0.28 eV an atom. This is their contact before any new phase has grown."]}, "run_times": ["search of a film's placings with PET-MAD (120 atoms): 136 s on 16 vCPUs (Intel Xeon).", "r²SCAN+rVV10 relaxation of a slab, 5 runs (36 to 120 atoms): 84 to 1,943 s each on 16 vCPUs (AMD EPYC, Intel Xeon)."]}